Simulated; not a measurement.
{"material": "amorphous SiO₂/largely crystalline HfO₂ with an oxide layer of 75% Na and 25% Ta", "family": "dipole layers between amorphous silica and largely crystalline hafnia", "design": {"dopant": "Na", "codopant": "Ta", "share": 25}, "added_cations_1e14_per_cm2": {"Na": 5.44, "Ta": 1.81}, "method": "Learned potentials made this structure. NEP89 quenched the two films, and PET-MAD relaxed them, and then, with every mass set to 25 u, melted the middle of the stack at 5000 K, held it at 3200 K for 4.5 ps, cooled it to 1400 K in 9 ps and then to 100 K, and relaxed it. r²SCAN at 500 eV (PAW, Γ point, dipole correction) then relaxed it for up to 12 steps, towards 0.12 eV/Å. Atoms tagged 0 stayed where the potentials put them, and those tagged 2 moved as one body. The undoped stacks' and crystalline oxides' values were calculated beforehand in the DFT code, with the same PAW files. A threshold shift is the vacuum step of a blank, which is the same stack with a layer of HfO₂, less this stack's.", "check_against_measurements": "This method missed its check: for six elements, differences between mean shifts were 0.32 V off, where 0.25 was allowed and predicting no change gives 0.44. That supports a large change's direction, and not its size. The other quantities are unchecked. No measured shift was compared for Na.", "limits": "There is no silicon channel, gate metal or fixed charge, and the layer was put at the interface by hand. The potentials have no explicit long-range electrostatics. PET-MAD's energies favour large dipoles more than r²SCAN's do, so it probably exaggerates differences between layers. The slab's free faces can set its gap. The melt's height is fixed by an assumed volume for each oxide, which the added thickness mostly repeats.", "note": "This is one small glass. Its step scatters from glass to glass by 0.6 to 1.2 V, depending on the layer, so only the mean of many is a prediction. A state's shares are as the DFT code divides it among the atoms, and another division would give other shares.", "zero_of_the_shifts": "The blank only adds HfO₂ to HfO₂, which should shift nothing, yet its vacuum step lies 0.26 ± 0.05 V from that of the stack with no layer, for an unknown cause. So the zero of these shifts is unsure by about that much, and those from the blank were mostly more negative than the measured ones.", "threshold_shift_of_all_cells_V": {"mean": -1.334, "standard_error": 0.088, "cells": 127, "mean_from_the_stack_with_no_layer": -1.066}, "r2SCAN": {"vacuum_step_hafnia_less_silica_eV": -0.624, "slab_gap_eV": 3.721, "highest_filled_state_shares": {"O": 0.94, "Si": 0.0, "Hf": 0.04, "Ta": 0.01, "Na": 0.01}, "lowest_empty_state_shares": {"O": 0.49, "Si": 0.07, "Hf": 0.01, "Ta": 0.36, "Na": 0.06}, "threshold_shift_V": -1.2, "largest_force_left_eV_per_angstrom": 0.09, "dopants": {"Na": {"effective_coordination_number": 4.08, "oxygen_bond_angstrom": 2.397, "share_of_its_oxygens_on_Si": 0.57, "share_of_its_oxygens_on_Hf": 0.48}, "Ta": {"effective_coordination_number": 5.12, "oxygen_bond_angstrom": 1.93, "share_of_its_oxygens_on_Si": 0.36, "share_of_its_oxygens_on_Hf": 0.55}}, "Si_O_Si_bridges": 42, "oxygens_on_one_Si": 12, "O_O_bonds": 0}, "structure_from_the_learned_potentials": {"cell_angstrom": [10.5, 10.5, 29.0], "elements": "O Si O O O O O O Si Si O O O Si O O O Si O O Si O O O Si Si O Si Si Si Si O O O O O O Si Si O Si O Si O O O O O Si Si O O O Si O O O Si O O Si O Si O O Si Si O O O O O Hf O O O Hf O O O O O O O O O Hf O Hf O O O O O O O Hf O O O O O Hf O Hf O O O Hf O Hf Hf Hf O O O Hf O Hf Hf O O O Hf Hf O Hf O Hf O O Hf O O O Hf O Hf Hf Hf O Hf O O O O O Ta O Na Na Na O Na O Na O O Na Ta", "tags": "1100001100011111010100011011000110001000100101011100010010010101011010002121112222112222121221221112211112122222121211112112212221221111121221111111111111111111", "positions_angstrom": [[1.94, 2.186, 13.636], [0.742, 1.259, 9.579], [7.84, 9.416, 5.929], [8.157, 5.403, 7.718], [1.144, 0.239, 6.175], [3.814, 4.537, 5.916], [8.266, 6.749, 11.644], [6.741, 0.824, 9.975], [5.002, 1.686, 6.451], [2.759, 5.348, 6.879], [5.724, 2.92, 5.705], [5.848, 7.587, 12.608], [4.424, 9.932, 10.105], [7.293, 8.052, 11.968], [0.382, 3.492, 15.254], [6.864, 0.549, 17.67], [7.448, 3.324, 9.226], [1.446, 2.292, 15.21], [1.737, 1.59, 8.298], [8.101, 8.753, 13.15], [8.158, 5.497, 6.09], [0.932, 2.723, 5.977], [3.029, 6.828, 6.297], [9.396, 5.278, 9.901], [1.565, 7.615, 12.266], [9.995, 9.21, 8.981], [9.798, 8.242, 10.27], [3.455, 2.066, 12.99], [6.322, 9.556, 6.495], [4.019, 7.942, 6.913], [8.679, 4.283, 8.768], [4.873, 5.431, 10.357], [0.628, 6.501, 11.444], [1.177, 5.092, 6.777], [6.14, 9.698, 8.113], [0.122, 8.522, 5.932], [3.45, 0.586, 12.24], [4.744, 5.787, 8.775], [5.435, 4.437, 6.16], [9.903, 0.354, 9.03], [9.636, 6.668, 10.737], [5.652, 0.36, 5.834], [0.051, 3.935, 6.555], [5.307, 4.711, 12.682], [9.838, 3.474, 7.95], [5.346, 2.863, 10.491], [8.956, 8.503, 7.968], [1.705, 0.167, 10.388], [3.07, 10.086, 11.003], [6.271, 2.227, 9.34], [4.578, 7.365, 8.349], [5.369, 8.294, 6.081], [9.338, 4.465, 5.601], [0.198, 10.187, 16.348], [8.583, 6.984, 5.69], [2.973, 9.179, 6.822], [0.293, 2.338, 10.614], [1.333, 9.26, 6.779], [5.412, 1.902, 7.996], [3.34, 3.361, 11.864], [9.041, 8.372, 6.347], [6.849, 8.827, 10.608], [1.845, 1.586, 6.678], [1.553, 9.322, 16.621], [5.596, 4.886, 7.722], [4.705, 4.06, 11.298], [6.009, 9.897, 9.709], [3.397, 1.702, 6.268], [2.606, 8.573, 11.43], [3.217, 5.222, 8.461], [0.969, 8.95, 8.336], [6.674, 5.241, 5.461], [6.447, 7.783, 23.113], [1.312, 9.374, 19.478], [10.404, 6.044, 23.486], [1.317, 6.178, 19.406], [9.391, 7.742, 14.368], [9.326, 7.838, 18.007], [2.346, 9.54, 23.533], [5.15, 9.532, 23.482], [2.664, 4.285, 21.709], [10.445, 4.296, 21.523], [4.076, 6.032, 19.821], [6.516, 2.572, 19.52], [2.346, 6.034, 23.527], [7.92, 0.786, 21.722], [6.446, 0.783, 23.109], [7.592, 9.537, 23.539], [0.08, 4.265, 19.405], [10.451, 0.787, 21.526], [8.717, 6.439, 15.851], [10.396, 2.548, 23.477], [2.67, 0.785, 21.718], [0.101, 6.182, 14.175], [5.201, 7.777, 21.524], [7.923, 7.79, 21.728], [2.84, 9.675, 18.216], [9.413, 2.503, 19.731], [9.644, 9.244, 15.566], [5.193, 4.282, 21.516], [2.34, 2.539, 23.528], [4.119, 0.808, 17.881], [5.59, 0.828, 19.351], [9.272, 9.644, 19.905], [5.585, 4.319, 19.303], [10.453, 7.801, 21.533], [6.591, 9.505, 19.72], [7.917, 4.291, 21.716], [3.784, 6.034, 22.0], [7.587, 2.536, 23.528], [9.035, 6.04, 22.012], [1.196, 4.289, 23.106], [0.04, 5.298, 15.965], [5.199, 0.779, 21.521], [4.072, 9.534, 19.868], [5.149, 6.028, 23.478], [5.376, 7.78, 19.371], [2.686, 2.433, 16.225], [0.063, 7.762, 19.509], [7.961, 6.121, 17.961], [5.145, 2.535, 23.475], [1.658, 0.945, 18.074], [0.672, 8.531, 13.241], [1.202, 7.79, 23.116], [1.197, 0.789, 23.111], [2.756, 6.691, 13.014], [3.786, 9.536, 22.005], [7.592, 6.033, 23.537], [9.03, 2.54, 22.003], [6.606, 6.112, 19.59], [10.402, 9.548, 23.497], [3.78, 2.536, 21.998], [3.752, 7.805, 17.912], [9.501, 4.664, 17.692], [6.717, 4.575, 17.579], [7.965, 9.475, 18.234], [3.994, 2.506, 19.807], [6.442, 4.284, 23.104], [0.149, 0.839, 19.458], [9.039, 9.54, 22.017], [2.671, 7.788, 21.721], [2.821, 5.89, 18.109], [4.046, 4.204, 17.872], [9.276, 5.992, 19.874], [4.708, 6.284, 15.032], [0.573, 0.909, 15.34], [6.743, 7.88, 17.75], [4.616, 6.363, 13.282], [1.633, 6.303, 16.547], [5.016, 4.057, 15.734], [0.415, 0.478, 12.698], [8.046, 2.61, 17.828], [9.76, 0.227, 17.614], [2.234, 7.802, 15.133], [1.565, 4.112, 17.947], [0.984, 4.001, 11.829], [4.614, 2.229, 14.033], [1.4, 2.579, 19.786], [5.074, 0.972, 15.833], [2.735, 2.559, 18.307]]}, "structure_after_r2SCAN": {"cell_angstrom": [10.5, 10.5, 29.0], "elements": "O Si O O O O O O Si Si O O O Si O O O Si O O Si O O O Si Si O Si Si Si Si O O O O O O Si Si O Si O Si O O O O O Si Si O O O Si O O O Si O O Si O Si O O Si Si O O O O O Hf O O O Hf O O O O O O O O O Hf O Hf O O O O O O O Hf O O O O O Hf O Hf O O O Hf O Hf Hf Hf O O O Hf O Hf Hf O O O Hf Hf O Hf O Hf O O Hf O O O Hf O Hf Hf Hf O Hf O O O O O Ta O Na Na Na O Na O Na O O Na Ta", "tags": "1100001100011111010100011011000110001000100101011100010010010101011010002121112222112222121221221112211112122222121211112112212221221111121221111111111111111111", "positions_angstrom": [[1.878, 2.304, 13.546], [0.735, 1.26, 9.576], [7.84, 9.416, 5.929], [8.157, 5.403, 7.718], [1.144, 0.239, 6.175], [3.814, 4.537, 5.916], [8.212, 6.77, 11.607], [6.734, 0.822, 9.976], [5.002, 1.686, 6.451], [2.759, 5.348, 6.879], [5.724, 2.92, 5.705], [5.763, 7.583, 12.525], [4.395, 9.963, 10.1], [7.21, 8.053, 11.91], [0.263, 3.69, 15.067], [6.722, 0.814, 17.552], [7.448, 3.324, 9.226], [1.324, 2.49, 15.092], [1.737, 1.59, 8.298], [7.971, 8.828, 13.072], [8.158, 5.497, 6.09], [0.932, 2.723, 5.977], [3.029, 6.828, 6.297], [9.376, 5.286, 9.902], [1.516, 7.641, 12.268], [9.995, 9.21, 8.981], [9.773, 8.257, 10.268], [3.399, 2.104, 12.945], [6.322, 9.556, 6.495], [4.019, 7.942, 6.913], [8.679, 4.283, 8.768], [4.889, 5.431, 10.348], [0.601, 6.529, 11.422], [1.177, 5.092, 6.777], [6.14, 9.698, 8.113], [0.122, 8.522, 5.932], [3.37, 0.606, 12.232], [4.744, 5.787, 8.775], [5.435, 4.437, 6.16], [9.903, 0.354, 9.03], [9.604, 6.683, 10.736], [5.652, 0.36, 5.834], [0.051, 3.935, 6.555], [5.264, 4.716, 12.694], [9.838, 3.474, 7.95], [5.372, 2.872, 10.511], [8.956, 8.503, 7.968], [1.677, 0.144, 10.359], [3.036, 10.086, 11.001], [6.27, 2.228, 9.346], [4.578, 7.365, 8.349], [5.369, 8.294, 6.081], [9.338, 4.465, 5.601], [0.035, 10.41, 16.238], [8.583, 6.984, 5.69], [2.973, 9.179, 6.822], [0.289, 2.343, 10.608], [1.333, 9.26, 6.779], [5.412, 1.902, 7.996], [3.313, 3.374, 11.793], [9.041, 8.372, 6.347], [6.804, 8.798, 10.533], [1.845, 1.586, 6.678], [1.377, 9.542, 16.54], [5.596, 4.886, 7.722], [4.702, 4.068, 11.297], [5.976, 9.911, 9.698], [3.397, 1.702, 6.268], [2.597, 8.57, 11.429], [3.217, 5.222, 8.461], [0.969, 8.95, 8.336], [6.674, 5.241, 5.461], [6.28, 8.054, 22.989], [1.156, 9.647, 19.369], [10.236, 6.316, 23.362], [1.153, 6.457, 19.251], [9.3, 7.901, 14.3], [9.172, 8.11, 17.885], [2.178, 9.812, 23.41], [4.983, 9.803, 23.359], [2.497, 4.556, 21.586], [10.277, 4.567, 21.399], [3.914, 6.304, 19.687], [6.35, 2.84, 19.412], [2.179, 6.306, 23.404], [7.752, 1.057, 21.598], [6.278, 1.055, 22.986], [7.424, 9.808, 23.416], [-0.077, 4.53, 19.283], [10.283, 1.059, 21.402], [8.614, 6.662, 15.768], [10.228, 2.819, 23.353], [2.502, 1.057, 21.594], [-0.045, 6.306, 14.06], [5.033, 8.049, 21.401], [7.755, 8.062, 21.605], [2.684, 9.953, 18.109], [9.255, 2.768, 19.608], [9.503, 9.486, 15.41], [5.026, 4.553, 21.393], [2.172, 2.811, 23.404], [3.975, 1.074, 17.746], [5.427, 1.097, 19.239], [9.109, 9.914, 19.783], [5.424, 4.589, 19.194], [10.285, 8.073, 21.41], [6.429, 9.768, 19.605], [7.749, 4.563, 21.593], [3.617, 6.306, 21.876], [7.42, 2.808, 23.404], [8.867, 6.312, 21.889], [1.029, 4.56, 22.982], [-0.067, 5.469, 15.864], [5.032, 1.05, 21.398], [3.913, 9.808, 19.74], [4.982, 6.299, 23.354], [5.218, 8.046, 19.245], [2.543, 2.705, 16.114], [-0.095, 8.041, 19.393], [7.817, 6.373, 17.861], [4.978, 2.807, 23.352], [1.502, 1.205, 17.957], [0.633, 8.633, 13.184], [1.035, 8.062, 22.992], [1.029, 1.06, 22.987], [2.673, 6.715, 13.045], [3.618, 9.807, 21.881], [7.424, 6.304, 23.414], [8.862, 2.812, 21.879], [6.447, 6.383, 19.48], [10.234, 9.82, 23.373], [3.613, 2.807, 21.875], [3.589, 8.077, 17.773], [9.344, 4.895, 17.578], [6.565, 4.828, 17.475], [7.801, 9.733, 18.126], [3.832, 2.759, 19.682], [6.275, 4.556, 22.981], [-0.013, 1.108, 19.339], [8.871, 9.812, 21.893], [2.503, 8.059, 21.598], [2.665, 6.158, 17.977], [3.882, 4.467, 17.763], [9.115, 6.261, 19.742], [4.69, 6.352, 14.999], [0.447, 1.12, 15.232], [6.582, 8.139, 17.63], [4.545, 6.375, 13.259], [1.5, 6.547, 16.387], [4.916, 4.118, 15.712], [0.374, 0.562, 12.675], [7.88, 2.877, 17.712], [9.607, 0.467, 17.493], [2.198, 8.088, 15.085], [1.392, 4.38, 17.796], [0.935, 4.024, 11.876], [4.562, 2.246, 13.984], [1.247, 2.859, 19.653], [5.21, 1.011, 15.755], [2.578, 2.825, 18.176]]}, "run_times": ["melt and quench of 2 cells with the learned potential PET-MAD, 64 runs (160 atoms): 1,994 to 6,026 s each on 4 vCPUs (AMD EPYC, Intel Xeon).", "r²SCAN relaxation, 127 runs (160 atoms): 106 to 1,113 s each on 16 vCPUs (AMD EPYC, Intel Xeon).", "HSE06 single point, 4 runs (160 atoms): 590 to 739 s each on 16 vCPUs (AMD EPYC, Intel Xeon)."]}